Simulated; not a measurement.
{"formula": "In4GeS4", "space_group": "Pa-3", "property": "surface energy and band edges", "of": {"face": "(1 1 1)", "terminations": ["6 S, with 3 S at 0.54 Å beneath it as cut", "3 S, with 3 S at 0.55 Å and 4 In at 0.71 Å beneath it as cut"]}, "method": {"name": "r²SCAN on a slab", "program": "dft"}, "notes": ["Those differ slightly, which adds to the error of any difference between the runs, and can by itself fail a check.", "The cut breaks 5.7 In–S (2.49 to 2.56 Å) and 0.8 In–Ge (2.62 Å) bonds per nm², for the two new faces together.", "The slab's two sides differ, so its energy and stress are their means, and any pair of numbers is in the order of the terminations.", "The slab is bare and stoichiometric. A learned potential (PET-OMat) chose its cut.", "The remaining notes are on the crystal's structure and ground state.", "The gap in r²SCAN is typically 20 to 30% too narrow, by our tests."], "caution": "Some of these results are doubtful; see the notes after them.", "values": {"mean_surface_energy_J_per_m2": null, "ionisation_energy_eV": null, "electron_affinity_eV": null}, "structure": {"cell": {"a": 12.304}, "sites": [["In", "8c", 0.2237, 0.2237, 0.2237], ["In", "24d", 0.0355, 0.5603, 0.7256], ["Ge", "8c", 0.1009, 0.1009, 0.1009], ["S", "8c", 0.4234, 0.4234, 0.4234], ["S", "24d", 0.0771, 0.7464, 0.1691]], "relaxed_in": "r²SCAN", "starting_structure": "a measured one from the Crystallography Open Database", "slab": {"atoms": 216, "thickness_A": 21.3, "surface_cell": {"a": 17.4, "b": 17.4, "gamma": 60.0}}}, "ground_state": {"method": "r²SCAN", "program": "dft", "energy_above_hull_meV_per_atom": 0, "magnetic_order": "none"}, "notes_on_the_results": {"notes": ["As cut, the slab has an electric field inside, from a polar cut or from charge that passes between its sides, and it wasn't relaxed. Another termination of this face needn't have one. Such a field tilts a slab's levels, and makes its energy depend on its thickness. So its figures are unreliable, and none is given as a value."], "on_the_method": {"known_error": "None applies, since it gives no value."}}, "run_times": {"this_property": ["The learned potential PET-OMat, first guess at the structure, which DFT may not use (72 atoms): 16 s on 4 vCPUs (AMD EPYC).", "The learned potential PET-OMat, screening and relaxations of candidate slabs, 5 runs: from 15 s (at most 128 atoms) to 10 min (at most 200 atoms, 4 faces) on 16 vCPUs, summing to 17 min.", "r²SCAN relaxation in a fixed cell, 10 runs (cell with vacuum): from 60 s (72 atoms, 4 k-points, 5 steps) to 15 min (216 atoms, 4 k-points, 10 steps) on 16 vCPUs, summing to 55 min.", "r²SCAN relaxation in a fixed cell (144 atoms, 9 k-points, cell with vacuum, 7 steps): 11 s on one H100 GPU.", "r²SCAN single point, 14 runs: from 25 s (72 atoms, 16 k-points) to 11 min (216 atoms, 16 k-points, cell with vacuum) on 16 vCPUs, summing to 46 min.", "r²SCAN single point, 4 runs (72 atoms): from 42 s (1 k-point, cell with vacuum) to 5.7 min (12 k-points) on 4 vCPUs (AMD EPYC), summing to 8.3 min.", "r²SCAN single point, 2 runs: 7 s (144 atoms, 16 k-points, cell with vacuum) and 11 s (72 atoms, 160 k-points) on one H100 GPU.", "r²SCAN single point with band energies, 7 runs: from 19 s (72 atoms, 4 k-points, bands at 1 k-point) to 15 min (216 atoms, 6 k-points, bands at 14 k-points, cell with vacuum) on 16 vCPUs, summing to 56 min.", "HSE06 single point (72 atoms, 4 k-points): 35 s on 32 vCPUs (AMD EPYC).", "HSE06 single point, 2 runs (72 atoms, 1 k-point, cell with vacuum): 5.2 to 6.6 min each on 16 vCPUs (AMD EPYC).", "HSE06 single point (144 atoms, 1 k-point, cell with vacuum): 26 min on 32 vCPUs (Intel Xeon).", "Together these used 64 vCPU-hours and 29 s of an H100.", "These runs were for 6 cuts of its faces together."]}}